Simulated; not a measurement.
{"formula": "Co2Ni5Rh5", "space_group": "C2/m", "property": "orbital make-up of the electronic states", "method": {"name": "r²SCAN, with Löwdin's projections of the states", "program": "our DFT code", "known_error": "In our tests on 61 crystals, our DFT code and VASP agreed within 0.05 eV on a centre and 1 point on a share nine times in ten, but another choice of orbitals often changes a share by 10 to 60% of itself, and typically moves a centre by 0.1 eV, or by 0.3 for an early metal's d and 0.7 for a metal's p."}, "notes": ["Our DFT code projects the states on free atoms' orbitals, made orthogonal by Löwdin's method, and our own script averages over energy, so counts and shares are approximate.", "A shell's centre is the mean energy of the middle 80% of its filled states, over all its element's atoms, and its marks are the means around their 10% and 90% points. Its count includes its share of the bonds, so a formally empty shell has one too.", "Energies are from the Fermi level, and states are counted down to −12 eV. A shell may have gaps between its marks, so its centre is a mean and needn't be a level. Weight in a distant band can pull a mark far out, and the centre too.", "Densities of states are of both spins, and are converged to about 5%, except beside narrow peaks and in dips. Those at the Fermi level are averaged over about 0.1 eV, so beside a steep edge they take in its tail.", "The rest of the states lies in shells that aren't named, such as most elements' outer s, or in no orbital, as between the atoms. Most metals' empty p shells aren't projected on, so their neighbours' counts and shares take in part of that weight.", "The remaining notes are on the crystal's structure and ground state.", "r²SCAN puts the magnetic metals Cr, Fe and Co too low in energy beside many of their compounds, so one that has been made can seem unstable, most of all where that element is among its competing phases.", "r²SCAN can give a metal moments that are too large, or that the real one lacks, and can choose the wrong order."], "caution": "The crystal's structure or ground state is in some doubt; see the notes after the results.", "values": {"filled_shells": {"Co 3d": {"electrons_per_atom": 7.6, "centre_eV": -2.96, "lower_mark_eV": -5.1, "upper_mark_eV": -0.7}, "Ni 3d": {"electrons_per_atom": 8.7, "centre_eV": -2.18, "lower_mark_eV": -4.3, "upper_mark_eV": -0.7}, "Rh 4d": {"electrons_per_atom": 8.3, "centre_eV": -3.06, "lower_mark_eV": -5.3, "upper_mark_eV": -0.7}}, "states_at_the_fermi_level_per_eV_per_atom": 0.91, "mean_states_per_eV_per_atom_in_ranges_from_the_fermi_level": {"−1.5 to 0 eV": 1.62, "−0.3 to 0 eV": 1.08, "0 to 0.3 eV": 0.89, "0 to 1.5 eV": 0.9}, "shares_at_the_fermi_level_percent": {"Rh 4d": 38, "Ni 3d": 38, "Co 3d": 16, "the rest": 8}, "states_at_the_fermi_level_per_eV_per_atom_of_its_element": {"Co 3d": 0.88, "Ni 3d": 0.83, "Rh 4d": 0.84}}, "structure": {"cell": {"a": 11.01, "b": 3.666, "c": 8.132, "beta": 117.01}, "sites": [["Co", "4i", 0.3315, 0, 0.0003], ["Ni", "2a", 0, 0, 0], ["Ni", "4i", 0.0842, 0, 0.7539], ["Ni", "4i", 0.1658, 0, 0.499], ["Rh", "2d", 0, 0.5, 0.5], ["Rh", "4i", 0.2489, 0, 0.2415], ["Rh", "4i", 0.4201, 0, 0.7556]], "relaxed_in": "r²SCAN", "starting_structure": "a calculated one from the Alexandria database"}, "ground_state": {"method": "r²SCAN", "program": "our DFT code", "energy_above_hull_meV_per_atom": 28, "magnetic_order": "ferromagnetic"}, "notes_on_the_results": {"notes": ["Within 1.5 eV of the Fermi level the density of states, per eV and atom and averaged over about 0.1 eV, is highest (2.19) at −1.45 eV. Within 1.5 eV of the Fermi level it is lowest (0.35) at the upper end of that range.", "The remaining notes are on the crystal's structure and ground state.", "The ground state leaves out spin–orbit coupling, which is strong on Rh, and can change or remove the moments, and with them the order and any gap."]}, "run_times": {"this_property": ["Our DFT code, r²SCAN single point with density of states (12 atoms, 11×11×11 k-mesh, 20×20×20 k-mesh for the density of states, spin-polarised): 13 min on 16 vCPUs (Intel Xeon)."]}}